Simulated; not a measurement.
{"formula": "TiTe", "space_group": "P6_3/mmc", "property": "relaxed structure and formation energy", "method": {"name": "r²SCAN", "program": "dft", "known_error": "On compounds other than oxides and halides in our tests, it missed measured formation enthalpies by 0.06 eV per atom and volumes by 1.6% on average."}, "notes": ["The values with spin–orbit coupling rest on a further run, with no atom moved and the spins started along c. All the others leave it out.", "The hull is built from a list of measured and predicted phases of these elements, in the same method. Most of those were relaxed by a learned potential and then loosely by DFT, which in a few left the potential's cell as it was.", "In our tests the cohesive energies of 22 transition metals missed by 0.4 eV per atom on average, and a compound carries its elements' errors in proportion.", "The states at the Fermi level are averaged over about 0.1 eV.", "The formation energy is relative to ω-Ti (lower in r²SCAN than its usual form) and trigonal Te.", "A real form can lie above another if it is made at high pressure or temperature. DFT can also misrank two forms, as r²SCAN puts rutile above anatase, and hcp Co above bcc."], "caution": "Some of these results are doubtful; see the notes after them.", "structure": {"cell": {"a": 3.929, "c": 6.933}, "sites": [["Ti", "2a", 0, 0, 0], ["Te", "2c", "1/3", "2/3", 0.25]], "relaxed_in": "r²SCAN", "before_relaxation": {"source": "a measured one from the Crystallography Open Database", "space_group": "P6_3/mmc", "cell": {"a": 3.842, "c": 6.403}, "sites": [["Ti", "2a", 0, 0, 0], ["Te", "2c", "1/3", "2/3", 0.25]]}}, "values": {"formation_energy_eV_per_atom": -0.764, "energy_above_hull_meV_per_atom": 57, "cohesive_energy_eV_per_atom": 4.24, "band_gap_eV": 0.0, "states_at_fermi_level_per_eV_per_atom": 0.48, "unenhanced_sommerfeld_coefficient_mJ_per_K2_per_mol_of_atoms": 1.13, "density_g_per_cm3": 6.29, "volume_Å3_per_atom": 23.17, "magnetic_order": "antiferromagnetic", "kind_of_order_is_decided_in_this_method": false, "net_moment_μB_per_formula_unit": 0.0, "formation_energy_with_spin_orbit_eV_per_atom": -0.755, "band_gap_with_spin_orbit_eV": 0.0, "states_at_fermi_level_with_spin_orbit_per_eV_per_atom": 0.47, "dimensions_of_bonding": 3, "is_polar": false, "nearest_neighbours_Å": {"Ti–Te": 2.85}, "neighbours": {"Ti": "6 Te at 2.85 Å and 2 Ti at 3.47 Å [TiTe₆ octahedron, angles 87 to 93°]", "Te": "6 Ti at 2.85 Å"}, "lowest_mixture_of_other_formulas": [{"formula": "Ti5Te4", "space_group": "I4/m", "share_of_atoms": 0.562, "formation_energy_eV_per_atom": -0.788, "structure_is_from": "the Materials Project"}, {"formula": "Ti3Te4", "space_group": "C2/m", "share_of_atoms": 0.438, "formation_energy_eV_per_atom": -0.864, "structure_is_from": "the Materials Project"}], "energy_above_that_mixture_meV_per_atom": 57}, "measured": ["Measured at an unlisted temperature: a = 3.842 Å and c = 6.403 Å (Ehrlich, Zeitschrift für anorganische und allgemeine Chemie 260, 1, 1949; COD 1539681). The relaxed volume is 13.2% larger.", "Measured: volume 20.34 Å³/atom (diffraction)."], "notes_on_the_results": {"notes": ["DFT reaches this structure both by itself and after a learned potential has taken the relaxation's first steps. No distortion of lower symmetry was looked for, except any that an order of spins or orbitals brings, so the crystal may be unstable against one.", "Its volume ends 13% larger and its cell's c ends 8% longer than in the measured structure from which it began, which is beyond the usual error.", "Another structure of this formula, one built by analogy with a form of ZrTe, in space group Pnma, lies 15 meV per atom below the crystal. That structure has a formation energy of −0.779 eV per atom and 22.5 Å³ per atom, and is listed with 8 atoms in its primitive cell. On its own mesh of k-points, that structure's gap is zero in r²SCAN (a full calculation may find another magnetic order, and a gap that differs by about 1 eV).", "The magnetic order is undecided, since the states that were compared may fill their orbitals differently. Only some starts reach its moments, and DFT often gives such a metal moments that the real one lacks, so this one's may not be real.", "In its magnetic order, a distortion strains the crystal by up to 0.6%, which is averaged out in the structure that is given."]}, "run_times": {"relaxation_and_ground_state": ["r²SCAN single point, 33 runs: from 4 s (4 atoms, 726 k-points, light settings) to 2.2 min (8 atoms, 300 k-points, spin-polarised, light settings) on 4 vCPUs, summing to 26 min.", "r²SCAN single point, 5 runs (spin-polarised): from 15 s (8 atoms, 450 k-points) to 2.9 min (16 atoms, 1,000 k-points) on 16 vCPUs, summing to 5.9 min.", "r²SCAN relaxation, 4 runs (4 atoms, spin-polarised): from 24 s (245 k-points, 4 steps) to 49 s (600 k-points, 5 steps) on 4 vCPUs, summing to 2.5 min.", "r²SCAN relaxation, 11 runs: from 26 s (4 atoms, 3,240 k-points, 5 steps) to 3.8 min (16 atoms, 120 k-points, spin-polarised, 9 steps) on 16 vCPUs, summing to 11 min.", "r²SCAN single point with band energies (8 atoms, 2,000 k-points, bands at 222 k-points, spin-polarised): 55 s on 16 vCPUs (AMD EPYC).", "r²SCAN single point with density of states (8 atoms, 108 k-points, 864-point k-mesh for the density of states, spin-polarised): 11 s on 16 vCPUs (AMD EPYC).", "r²SCAN+SOC single point with density of states (8 atoms, 108 k-points, 864-point k-mesh for the density of states): 1.9 min on 16 vCPUs (AMD EPYC).", "Together these used 7.2 vCPU-hours."]}}